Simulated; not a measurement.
{"formula": "Al2SiO5", "space_group": "P-1", "property": "point defect", "of": {"defect": "O vacancy", "site": ["O", "2i", 0.4352, 0.7167, 0.9354]}, "method": {"name": "HSE06 supercell at one k-point, with the atoms relaxed from where r²SCAN left them after a search in PBEsol, and corrected for its size, with r²SCAN's changes of energy in a larger supercell of 224 atoms", "program": "VASP 6.6.1, with our DFT code for the band gap and the permittivities, and pydefect 0.10.1 for the correction", "known_error": "Seven anion vacancies' levels were 0.5 eV from measured ones on average; those tests had no larger supercell and no relaxation in the hybrid."}, "notes": ["An element's sites are numbered in the order in which the structure lists them.", "The remaining notes are on the crystal's structure and ground state.", "The gap in r²SCAN is typically 20 to 30% too narrow, by our tests."], "caution": "Some of these results are doubtful; see the notes after them.", "values": {"host_band_gap_eV": 7.72, "stable_charges": [2, 1, 0], "further_charges_may_be_stable": true, "transition_levels": [{"charges": "+2/+1", "above_valence_band_eV": 2.75, "below_conduction_band_eV": 4.96}, {"charges": "+1/0", "above_valence_band_eV": 3.21, "below_conduction_band_eV": 4.51}], "capture_of_a_carrier": {"charge_before": 1, "captures": "electron", "zero_phonon_line_eV": 4.51, "relaxation_energy_eV": 1.76, "mean_phonon_energy_meV": 77, "huang_rhys_factor": 22.8, "classical_barrier_to_nonradiative_capture_eV": 1.07, "emission_peak_if_radiative_eV": 2.74, "emission_width_at_300_K_eV": 0.91}}, "structure": {"cell": {"a": 5.572, "b": 7.126, "c": 7.851, "alpha": 74, "beta": 89.98, "gamma": 78.88}, "sites": [["Al", "2i", 0.042, 0.3246, 0.296], ["Al", "2i", 0.1405, 0.9004, 0.3864], ["Al", "2i", 0.3357, 0.1115, 0.083], ["Al", "2i", 0.4504, 0.7028, 0.6988], ["Si", "2i", 0.2065, 0.7037, 0.065], ["Si", "2i", 0.3106, 0.2912, 0.6684], ["O", "2i", 0.0344, 0.2911, 0.0533], ["O", "2i", 0.0711, 0.2823, 0.5547], ["O", "2i", 0.1392, 0.8785, 0.6307], ["O", "2i", 0.1669, 0.8914, 0.1524], ["O", "2i", 0.2558, 0.4983, 0.2309], ["O", "2i", 0.2555, 0.501, 0.7249], ["O", "2i", 0.3192, 0.1223, 0.3151], ["O", "2i", 0.3711, 0.1094, 0.8532], ["O", "2i", 0.4352, 0.7167, 0.9354], ["O", "2i", 0.4549, 0.7249, 0.4546]], "relaxed_in": "r²SCAN", "starting_structure": "a measured one from the Crystallography Open Database"}, "ground_state": {"method": "r²SCAN", "program": "our DFT code", "energy_above_hull_meV_per_atom": 0, "magnetic_order": "none"}, "notes_on_the_results": {"notes": ["Charges from +2 to 0 were calculated, in a supercell of 96 atoms whose images lie 9.6 Å apart. There, at one mean-value k-point, away from Γ, VASP relaxed 29 defect structures with PBEsol, and then, with r²SCAN, the best at each charge that the defect held. A relaxation stops, often at its first step in the second functional, once it is predicted to gain under 4 meV more in the first or 8 meV in the second, and that gain is counted. One that runs out of steps may have up to 50 meV left. The size correction (after Kumagai and Oba) uses a static permittivity of 7.7 to 8.3 by axis. Each of three sites of O had its own search through the charges. The numbers here are for the site O9, on which the defect costs least in r²SCAN, to within 0.1 eV, in mid-gap. Of the ten sites that O has, only three were calculated.", "VASP then relaxed the perfect cell and three of the defect's structures in HSE06, on the same lattice. The perfect cell's atoms moved by up to 0.01 Å, which gained 0.01 eV, and the defect's structures were given the same moves beforehand. The valence-band top is the perfect cell's highest level, moved by r²SCAN's step from its k-point to the true top. The gap of 7.72 eV is HSE06's by our DFT code on r²SCAN's structure, plus the 0.02 eV by which relaxing widened it at the cell's k-point.", "With r²SCAN, VASP also relaxed the states that are stable or nearly so in a larger supercell, of 224 atoms whose images lie 13.2 Å apart, and corrected them likewise. That changed their energies by −0.04 eV at +2, +0.01 eV at +1 and +0.01 eV at 0. HSE06 wasn't run in that cell, and its energies at those charges are given the same changes.", "As the Fermi level rises through the gap, the defect's charge seems to go from +2 to +1, then 0. (+2/+1) lies 2.75 eV above the valence-band top and 4.96 eV below the conduction-band bottom. (+1/0) lies 3.21 eV above the valence-band top and 4.51 eV below the conduction-band bottom.", "Counting from the valence-band top, the study from r²SCAN's energies, in HSE06's gap of 7.70 eV on r²SCAN's structure, has (+2/+1) at 2.66 eV; (+1/0) at 3.30 eV.", "At a charge of +2, its nearest Si (at first 1.63 Å away) moves about 0.65 Å outwards, and its 2 nearest Al (at first 1.90 Å away) move about 0.25 Å outwards. At a charge of +1, with one unpaired electron and 48% of the atoms' spin on one Si, its nearest Si (at first 1.63 Å away) moves about 0.05 Å outwards, and its 2 nearest Al (at first 1.90 Å away) move about 0.2 Å outwards. At a charge of 0, its nearest Si (at first 1.63 Å away) moves about 0.2 Å inwards, and its 2 nearest Al (at first 1.90 Å away) move about 0.05 Å outwards.", "The defect's own relaxation in HSE06 gained 0.01 eV at +2, 0.01 eV at +1 and 0.01 eV at 0.", "At a charge of +1 the defect can capture an electron from the conduction-band bottom, which frees 4.51 eV. The atoms then move, by 2.2 amu^½ Å in mass-weighted distance, and give 1.76 eV to phonons, so the emission peaks at 2.74 eV. Of that relaxation, 0.45 eV is the correction for the cell's size, mostly for the ions' polarisation beyond it. The motion and its forces are only those within the cell. By the forces that set off that motion, the phonons' mean energy is 77 meV, and so the Huang–Rhys factor is 23. That makes the band 0.87 eV wide at half its height in the cold, and 0.91 eV at 300 K. The two states' parabolas cross 1.1 eV up, which is the classical barrier to capture without light. Any error in HSE06's gap passes into these energies. Stiff modes rule the phonons' mean energy, so the Huang–Rhys factor is a lower bound. In our one test, HSE06 put the emission of C in GaN 0.6 eV too low.", "No run was made at a negative charge, since the search stops where PBEsol shows no level of the defect's own for more electrons, so such a state isn't ruled out.", "The levels on the other sites are only for information, and are from r²SCAN's energies in the first supercell, counted from HSE06's valence-band top. On O6 it costs 0.13 eV more in mid-gap, and has (+2/0) at 3.34 eV; (0/−1) at 7.20 eV; (−1/−2) at 7.36 eV. On O7 it costs 0.45 eV more in mid-gap, and has (+2/+1) at 3.17 eV; (+1/0) at 4.07 eV. Another site is within 0.1 eV of the cheapest somewhere in the gap, and its donor, acceptor and deepest levels may differ from the reported site's by over 0.25 eV, so the real crystal may have both sites' levels.", "The study in r²SCAN has these doubts, which the hybrid hasn't tested. A separate search, for the crystal's doping limits, found this defect lower in the first supercell, with a formation energy at the valence-band top of −4.47 eV at a charge of +2, though perhaps on another site. So a stable charge or a level may be missing or wrong here.", "HSE06 often makes so wide a gap too narrow, by a few tenths of an eV or, in the widest, by over 2 eV, so levels may lie further from one edge or both than is given, and one just inside the true gap may be missed."]}, "run_times": {"this_property": ["Our DFT code, r²SCAN single point (32 atoms, 36 k-points): 6 s on 16 vCPUs (AMD EPYC).", "Our DFT code, HSE06 single point with band energies (32 atoms, 24 k-points, bands at 5 k-points): 2.2 min on 16 vCPUs (AMD EPYC).", "Our DFT code, r²SCAN single point with band energies (32 atoms, 72 k-points, bands at 4 k-points): 13 s on 16 vCPUs (AMD EPYC).", "Our DFT code, r²SCAN DFPT Γ-point phonons, permittivity and Born charges with their ground state (32 atoms, 36 k-points, further k-points of its own for the field's response): 88 s on 16 vCPUs (AMD EPYC).", "pydefect, finite-size charge corrections, 37 runs: 2 to 3 s each on 4 vCPUs, summing to 85 s.", "Its runs, timed or not, include those on the perfect crystal, and the semilocal search for the defect's structures."]}}